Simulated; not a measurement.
{"formula": "NiAgAu", "space_group": "P4/nmm", "property": "band gap", "method": {"name": "HSE06, without phonons or spin–orbit coupling", "program": "dft", "known_error": "In our tests HSE06 closed several narrow gaps, of up to 0.3 eV, and an optical one of 0.75 eV. A zero can also be false where the real crystal has a lower symmetry."}, "notes": ["The remaining notes are on the crystal's structure and ground state.", "r²SCAN can give a metal moments that are too large, or that the real one lacks, and can choose the wrong order."], "caution": "The crystal's structure or ground state is in some doubt; see the notes after the results.", "values": {"band_gap_eV": 0.0}, "structure": {"origin_choice": 2, "cell": {"a": 2.879, "c": 10.936}, "sites": [["Ni", "2c", 0.25, 0.25, 0.057], ["Ag", "2c", 0.25, 0.25, 0.4054], ["Au", "2c", 0.25, 0.25, 0.7862]], "relaxed_in": "r²SCAN", "starting_structure": "a calculated one from the Alexandria database"}, "ground_state": {"method": "r²SCAN", "program": "dft", "energy_above_hull_meV_per_atom": 91, "band_gap_eV": 0.0, "band_gap_with_spin_orbit_eV": 0.0, "magnetic_order": "ferromagnetic", "kind_of_order_is_decided_in_this_method": false}, "notes_on_the_results": {"notes": ["Neither spin has a gap at the Fermi level in HSE06.", "The remaining notes are on the crystal's structure and ground state.", "The magnetic order is undecided, since the lowest states are too close to rank with confidence."]}, "run_times": {"this_property": ["HSE06 single point with band energies (6 atoms, 200 k-points, bands at 8 k-points, spin-polarised): 40 s on 16 vCPUs (AMD EPYC).", "HSE06 single point (6 atoms, 200 k-points, spin-polarised): 21 s on 16 vCPUs (AMD EPYC).", "Together these used 16 vCPU-minutes."]}}